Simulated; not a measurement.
{"formula": "Li2ZrF6", "space_group": "P-31m", "property": "Seebeck coefficient against doping and temperature", "of": {"carriers": "electrons"}, "method": {"name": "Boltzmann equation at a constant relaxation time, on HSE06's bands with spin–orbit coupling, as our own script fitted them to its levels and r²SCAN's", "program": "The DFT code and BoltzTraP2 26.3.1", "known_error": "In our only tests with gaps over 1 eV in r²SCAN, on three oxides and TiCoSb, whose gaps reach 2.2 eV, it fell short of all 14 measured coefficients, typically by a third."}, "notes": ["BoltzTraP2 interpolated the bands from 76 k-points that symmetry leaves distinct, and misses further points near the edges by about 4 meV.", "Each mass is that of one parabolic band with as many electrons and the same conductivity or Seebeck coefficient.", "The values without an axis are for grains of all orientations side by side.", "While one sign of carrier conducts, the coefficient depends on how the relaxation time changes with energy, and not on its length. The second set of values has scattering in proportion to the density of states, which in doped crystals missed measurements by more, nearly always falling short, and sometimes had the wrong sign.", "Doping only moves the Fermi level in the static crystal's bands, which is crude at 10²¹ per cm³. Phonon drag and polarons are left out, and whether the crystal can be so doped or so heated isn't calculated.", "The remaining notes are on the crystal's structure and ground state.", "The gap of a halide in r²SCAN is typically 25 to 35% too narrow, by our tests."], "caution": "Some of these results are doubtful; see the notes after them.", "structure": {"cell": {"a": 4.951, "c": 4.642}, "sites": [["Li", "2c", "1/3", "2/3", 0], ["Zr", "1b", 0, 0, 0.5], ["F", "6k", 0.3304, 0, 0.2431]], "relaxed_in": "r²SCAN", "starting_structure": "a measured one from the Crystallography Open Database"}, "values": {"net_doping_per_cm3": [1e+18, 1e+19, 1e+20, 1e+21], "seebeck_coefficient_microvolt_per_K": {"300 K": [-804, -606, -408, -216], "600 K": [-883, -684, -486, -289], "900 K": [-913, -715, -517, -318]}, "seebeck_coefficient_with_scattering_by_density_of_states_microvolt_per_K": {"300 K": [-739, -541, -343, -154], "600 K": [-836, -638, -440, -244], "900 K": [-884, -686, -488, -290]}, "seebeck_coefficient_by_axis_microvolt_per_K": {"a": {"300 K": [-814, -615, -418, -227], "600 K": [-891, -692, -494, -297], "900 K": [-917, -718, -520, -321]}, "c": {"300 K": [-771, -573, -374, -175], "600 K": [-841, -643, -444, -246], "900 K": [-892, -694, -496, -298]}}, "conductivity_over_relaxation_time_1e18_per_ohm_m_s": {"300 K": [0.003, 0.03, 0.3, 2.7], "600 K": [0.0017, 0.017, 0.17, 1.6], "900 K": [0.0012, 0.012, 0.12, 1.1]}, "conductivity_over_relaxation_time_by_axis_1e18_per_ohm_m_s": {"a": {"300 K": [0.0035, 0.035, 0.35, 3.2], "600 K": [0.0021, 0.021, 0.21, 2.1], "900 K": [0.0015, 0.015, 0.15, 1.5]}, "c": {"300 K": [0.0021, 0.021, 0.21, 1.8], "600 K": [0.00084, 0.0084, 0.083, 0.77], "900 K": [0.0005, 0.005, 0.05, 0.47]}}, "fermi_level_above_the_conduction_band_bottom_eV": {"300 K": [-0.19, -0.13, -0.07, 0.0], "600 K": [-0.44, -0.32, -0.2, -0.08], "900 K": [-0.71, -0.53, -0.35, -0.17]}, "conductivity_mass_in_electron_masses": {"300 K": [9.3, 9.3, 9.4, 10], "600 K": [17, 17, 17, 17], "900 K": [24, 24, 24, 25]}, "seebeck_mass_in_electron_masses": {"300 K": [11, 11, 11, 11], "600 K": [10, 10, 10, 10], "900 K": [8.6, 8.6, 8.6, 8.5]}, "highest_power_factor_over_relaxation_time_1e10_W_per_m_K2_s": {"300 K": 13, "600 K": 14, "900 K": 12}, "doping_at_that_power_factor_per_cm3": {"300 K": 1e+21, "600 K": 1e+21, "900 K": 1e+21}, "seebeck_coefficient_at_that_power_factor_microvolt_per_K": {"300 K": -216, "600 K": -289, "900 K": -318}, "gap_of_these_bands_eV": 9.02}, "ground_state": {"method": "r²SCAN", "program": "dft", "energy_above_hull_meV_per_atom": 0, "magnetic_order": "none"}, "notes_on_the_results": {"notes": ["The electrons are so heavy that they may hop rather than move in bands, which the calculation assumes.", "The bands are r²SCAN's, corrected by a fit to HSE06's own levels at 60 k-points. Near the edges the fit misses a point that is left out of it by about 2 meV, on average.", "The bands have a gap of 9.02 eV, against a gap of 7.48 eV in r²SCAN with spin–orbit coupling.", "Within 0.3 eV of their bottom, the conduction bands have minima at M (3 valleys), at a point near k = (0.67, −0.33, 0.08) (2 valleys, 0.09 eV higher) and at a point near k = (0.67, −0.33, 0.06) (2 valleys, 0.17 eV higher). Here k is in the reciprocal axes of the conventional cell. Valleys with a barrier of under 15 meV between them count as one.", "The highest power factor is sought among the dopings of 10¹⁷ to 10²¹ per cm³ that give the coefficient the carriers' own sign, and leave the Fermi level within 0.5 eV of the gap. At 300, 600 and 900 K it is still rising at one of those limits."]}, "run_times": {"this_property": ["r²SCAN+SOC single point with band energies, 2 runs (9 atoms, 5×5×5 k-mesh): 4 s (bands at 51 k-points) and 15 s (bands at 65 k-points) on 16 vCPUs.", "r²SCAN+SOC single point with band energies (9 atoms, 5×5×5 k-mesh, bands at 13 k-points): 16 s on 4 vCPUs (Intel Xeon).", "Gaussian-process model of a hybrid's correction to the bands, 3 runs: 1 to 2 s each on 4 vCPUs (AMD EPYC), summing to 5 s.", "HSE06+SOC single point with band energies, 2 runs (9 atoms, 4×4×4 k-mesh, light settings): 30 s (bands at 20 k-points) and 49 s (bands at 27 k-points) on 16 vCPUs (AMD EPYC).", "BoltzTraP2, band interpolation and Boltzmann transport (9 atoms, 14 bands, 76 irreducible k-points): 12 s on 4 vCPUs (AMD EPYC).", "BoltzTraP2, band interpolation and search for valleys (9 atoms, 14 bands, 76 irreducible k-points): 4 s on 4 vCPUs (AMD EPYC).", "Together these used 29 vCPU-minutes."]}}